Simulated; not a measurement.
{"formula": "Sr3LaMn2W2O12", "space_group": "P2_1", "property": "relaxed structure and formation energy", "method": {"name": "r²SCAN+U (U = 1.7 eV on Mn and 3 eV on W)", "program": "dft", "known_error": "On oxides and halides with a U in our tests, it missed measured formation enthalpies by 0.03 eV per atom and volumes by 1% on average. Its competing phases and elements may have used any of our builds. Put on one zero, their energies agreed within 0.13 meV per atom in nine of ten, but about one magnetic run in fifty ended in another state."}, "notes": ["The values with spin–orbit coupling rest on a further run, with no atom moved and the spins started along c. All the others leave it out.", "The hull is built from a list of measured and predicted phases of these elements, in the same method. Most of those were relaxed by a learned potential and then loosely by DFT, which in a few left the potential's cell as it was.", "The energies of the metals with a U, and of O₂, F₂ and Cl₂, each have a shift that is fitted to measured formation enthalpies.", "A label such as Sr1 counts that element's sites, in the structure's order.", "The formation energy is relative to fcc Sr (ferromagnetic in r²SCAN, unlike the real metal; the moments lower that metal by about 8 meV per Sr atom), double hcp La, Mn's fitted energy, W's fitted energy and O₂'s fitted energy.", "The relaxed crystal is itself among the listed phases, one from the Materials Project.", "The formation energy isn't corrected for spin–orbit coupling.", "The gap in r²SCAN+U may be too narrow, but a U on Mo or W can also open a gap in a crystal that is really a metal.", "The magnetic orders were compared without spin–orbit coupling, which is strong on W, and can change which is lowest.", "r²SCAN+U can choose the wrong magnetic order, or give one to a crystal that really has none."], "caution": "Some of these results are doubtful; see the notes after them.", "structure": {"cell": {"a": 5.693, "b": 5.766, "c": 15.946, "beta": 90.25}, "sites": [["Sr", "2a", 0.236, 0.0077, 0.0002], ["Sr", "2a", 0.2441, 1, 0.4992], ["Sr", "2a", 0.2599, 0.9344, 0.7549], ["La", "2a", 0.2578, 0.9287, 0.2428], ["Mn", "2a", 0.2477, 0.4647, 0.3744], ["Mn", "2a", 0.254, 0.4716, 0.8772], ["W", "2a", 0.2458, 0.4702, 0.124], ["W", "2a", 0.2494, 0.4671, 0.6243], ["O", "2a", -0.013, 0.264, 0.6065], ["O", "2a", 0.0322, 0.7669, 0.8899], ["O", "2a", 0.0464, 0.7537, 0.1088], ["O", "2a", 0.0547, 0.7335, 0.6039], ["O", "2a", 0.1694, 0.4844, 0.7407], ["O", "2a", 0.178, 0.4912, 0.2452], ["O", "2a", 0.3207, 0.4501, 0.5066], ["O", "2a", 0.3277, 0.4582, 0.01], ["O", "2a", 0.4439, 0.186, 0.15], ["O", "2a", 0.4548, 0.2055, 0.6457], ["O", "2a", 0.478, 0.1631, 0.3553], ["O", "2a", 0.4834, 0.1882, 0.8511]], "relaxed_in": "r²SCAN+U (U = 1.7 eV on Mn and 3 eV on W)", "before_relaxation": {"source": "a calculated one from the Materials Project", "space_group": "P2_1", "cell": {"a": 5.795, "b": 5.817, "c": 16.177, "beta": 90.29}, "sites": [["Sr", "2a", 0.2331, 0, 0.0005], ["Sr", "2a", 0.241, 0.999, 0.4986], ["Sr", "2a", 0.2587, 0.9547, 0.7552], ["La", "2a", 0.2615, 0.9476, 0.2414], ["Mn", "2a", 0.2488, 0.4755, 0.3745], ["Mn", "2a", 0.2525, 0.4774, 0.8775], ["W", "2a", 0.247, 0.4761, 0.1249], ["W", "2a", 0.2498, 0.4774, 0.6243], ["O", "2a", 0.0002, 0.2585, 0.6037], ["O", "2a", 0.0184, 0.7564, 0.8931], ["O", "2a", 0.0337, 0.7486, 0.1072], ["O", "2a", 0.0409, 0.7345, 0.6019], ["O", "2a", 0.1583, 0.4892, 0.7407], ["O", "2a", 0.1726, 0.4961, 0.2452], ["O", "2a", 0.3288, 0.464, 0.5069], ["O", "2a", 0.3337, 0.4639, 0.0102], ["O", "2a", 0.4596, 0.2029, 0.1533], ["O", "2a", 0.4698, 0.2271, 0.6486], ["O", "2a", 0.4912, 0.1887, 0.3522], ["O", "2a", 0.496, 0.2095, 0.8478]]}}, "values": {"formation_energy_eV_per_atom": -2.819, "energy_above_hull_meV_per_atom": 18, "band_gap_eV": 0.66, "density_g_per_cm3": 6.8, "volume_Å3_per_atom": 13.09, "magnetic_order": "antiferromagnetic", "kind_of_order_is_decided_in_this_method": true, "net_moment_μB_per_formula_unit": 0.0, "band_gap_with_spin_orbit_eV": 0.6, "dimensions_of_bonding": 3, "is_polar": true, "nearest_neighbours_Å": {"W–O": 1.88, "Mn–O": 2.1, "La–O": 2.35, "Sr–O": 2.47}, "neighbours": {"Sr1, Sr2 and Sr3": "10 O at 2.47 to 3.23 Å [more O from 3.34 Å]", "La": "8 O at 2.35 to 2.94 Å [3 more O at 3.28 to 3.31 Å]", "Mn1 and Mn2": "6 O at 2.10 to 2.23 Å [MnO₆ octahedron, angles 85 to 94°]", "W1": "6 O at 1.88 to 2.03 Å [WO₆ octahedron, angles 86 to 94°]", "W2": "6 O (4 at 1.92, 1 at 1.94 and 1 at 1.95 Å) [WO₆ octahedron]", "O1, O3 and O10": "1 W at 1.92 to 2.00 Å, 1 Mn at 2.13 to 2.21 Å (W–O–Mn 157 to 158°), 2 Sr at 2.52 to 2.88 Å and 1 La at 2.65 to 2.94 Å", "O2 and O4": "1 W at 1.92 to 1.98 Å, 1 Mn at 2.13 to 2.21 Å (W–O–Mn 155 to 159°) and 3 Sr at 2.52 to 2.91 Å", "O5 and O12": "1 W at 1.92 to 2.03 Å, 1 Mn at 2.13 to 2.23 Å, 1 La at 2.47 to 2.52 Å and 2 Sr (1 at 2.47 to 2.65 and 1 at 2.96 to 3.22 Å)", "O6": "1 W at 1.98 Å, 1 Mn at 2.10 Å (W–O–Mn 157°), 1 Sr at 2.51 Å and 1 La at 2.56 Å", "O7 and O8": "1 W at 1.88 to 1.92 Å, 1 Mn at 2.15 to 2.16 Å (W–O–Mn 154 to 156°) and 4 Sr (2 at 2.50 to 2.65 and 2 at 3.20 to 3.23 Å)", "O9 and O11": "1 W at 1.95 to 2.03 Å, 1 Mn at 2.16 to 2.20 Å, 1 La at 2.35 to 2.57 Å and 2 Sr at 2.68 to 2.85 Å"}, "shortest_distances_of_other_pairs_Å": {"La–W": 3.25, "Sr–Mn": 3.31, "Sr–W": 3.32, "La–Mn": 3.39, "Sr–La": 3.9, "Mn–W": 3.94, "Sr–Sr": 3.94}, "lowest_mixture_of_other_formulas": [{"formula": "Sr2MnWO6", "space_group": "P2_1/c", "share_of_atoms": 0.667, "formation_energy_eV_per_atom": -2.785, "structure_is_from": "the Materials Project"}, {"formula": "SrLa2WO7", "space_group": "P2_1/c", "share_of_atoms": 0.183, "formation_energy_eV_per_atom": -3.29, "structure_is_from": "the Materials Project"}, {"formula": "La2WO6", "space_group": "P2_12_12_1", "share_of_atoms": 0.075, "formation_energy_eV_per_atom": -3.272, "structure_is_from": "the Materials Project"}, {"formula": "MnO", "space_group": "Fm-3m", "share_of_atoms": 0.067, "formation_energy_eV_per_atom": -1.97, "structure_is_from": "the Materials Project"}, {"formula": "W", "share_of_atoms": 0.008}], "energy_above_that_mixture_meV_per_atom": 18}, "notes_on_the_results": {"notes": ["DFT reaches this structure both by itself and after a learned potential has taken the relaxation's first steps. No distortion of lower symmetry was looked for, except any that an order of spins or orbitals brings, so the crystal may be unstable against one.", "Through their 10 O, Sr1 and Sr2 each share faces with 2 Sr, 2 Mn and 2 W, edges with 3 Sr, 1 La, 2 Mn and 2 W, and corners with 6 Sr and 2 La. Through its 10 O, Sr3 shares faces with 1 La, 2 Mn and 2 W, edges with 2 Sr, 2 La, 2 Mn and 2 W, and corners with 8 Sr and 1 La. Through its 8 O, La shares faces with 1 Sr, 1 Mn and 1 W, edges with 4 Sr, 2 Mn and 2 W, and corners with 5 Sr, 1 Mn and 1 W. Through its 6 O, Mn1 shares faces with 3 Sr and 1 La, edges with 3 Sr, and corners with 1 La and 6 W. Through its 6 O, Mn2 shares faces with 3 Sr, edges with 3 Sr and 2 La, and corners with 6 W. Through its 6 O, W1 shares faces with 3 Sr and 1 La, edges with 3 Sr, and corners with 1 La and 6 Mn. Through its 6 O, W2 shares faces with 3 Sr, edges with 3 Sr and 2 La, and corners with 6 Mn.", "Another structure of this formula, one from the Materials Project in space group P1, lies 6 meV per atom below the crystal. That structure has a formation energy of −2.825 eV per atom and 13.1 Å³ per atom, and is listed with 20 atoms in its primitive cell. On its own mesh of k-points, that structure's gap is 1.4 eV in r²SCAN+U (a full calculation may find another magnetic order, and a gap that differs by about 1 eV).", "The lowest calculated mixture of competing phases rests on the fitted energy of W, with which that metal's compounds are usually off by 0.1 eV for each of its atoms, and seldom by over 0.3. Alloys and other metal-rich compounds of W are left out in r²SCAN+U, and one of them might lower the mixture.", "Occupations of the d shells' natural orbitals, out of 1 for each spin, with U = 1.7 eV on Mn and 3 eV on W: Mn1, majority 0.99 × 4, 0.98 and minority 0.10, 0.08, 0.04, 0.03 × 2; Mn2, majority 0.99 × 3, 0.98 × 2 and minority 0.10, 0.09, 0.05, 0.03 × 2; W1, majority 0.97, 0.38, 0.35, 0.31, 0.30 and minority 0.36 × 2, 0.28, 0.27, 0.24; W2, majority 0.40 × 2, 0.35 × 2, 0.34 and minority 0.40, 0.39, 0.35, 0.34, 0.33.", "The electrons with a U may settle in several states, and this is the lowest that a search found in this cell.", "Whether the band gap is direct is left open, since the calculated cell is nearly 2 copies of a smaller one, whose bands it folds together."]}, "run_times": {"relaxation_and_ground_state": ["The learned potential PET-OMat, first guess at the structure, which DFT may not use (40 atoms): 11 s on 4 vCPUs (AMD EPYC).", "r²SCAN+U single point, 54 runs (spin-polarised): from 15 s (40 atoms, 12 k-points, light settings) to 3.5 min (80 atoms, 24 k-points, light settings) on 16 vCPUs, summing to 69 min.", "r²SCAN+U search for the lowest filling of the orbitals, 2 runs (40 atoms, 9 k-points, spin-polarised, light settings): 18 to 25 min each on 4 vCPUs.", "r²SCAN+U search for the lowest filling of the orbitals (40 atoms, 9 k-points, spin-polarised, light settings): 81 s on 16 vCPUs (Intel Xeon).", "r²SCAN+U relaxation, 3 runs (40 atoms, spin-polarised): from 2.1 min (40 k-points, 10 steps) to 3.8 min (40 k-points, 8 steps) on 16 vCPUs, summing to 8.1 min.", "r²SCAN+U single point with band energies, 4 runs (40 atoms, spin-polarised): from 58 s (30 k-points, bands at 17 k-points) to 4.7 min (80 k-points, bands at 176 k-points) on 16 vCPUs, summing to 13 min.", "r²SCAN+U+SOC single point with band energies (40 atoms, 30 k-points, bands at 17 k-points): 3.4 min on 16 vCPUs (AMD EPYC).", "Together these used 28 vCPU-hours."]}}